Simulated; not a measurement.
{"formula": "Ti4CuGa", "space_group": "Cmmm", "property": "relaxed structure and formation energy", "method": {"name": "r²SCAN", "program": "dft", "known_error": "On alloys and other crystals with few anions or none in our tests, it missed measured formation enthalpies by 0.05 eV per atom and volumes by 1.5% on average. Its competing phases and elements may have used any of our builds. Put on one zero, their energies agreed within 0.13 meV per atom in nine of ten, but about one magnetic run in fifty ended in another state."}, "notes": ["A learned potential took the relaxation's first steps, and DFT finished it. No distortion of lower symmetry was looked for, except any that an order of spins or orbitals brings, so the crystal may be unstable against one.", "The hull is built from a list of measured and predicted phases of these elements, in the same method. Most of those were relaxed by a learned potential and then loosely by DFT, which in a few left the potential's cell as it was.", "In our tests the cohesive energies of 22 transition metals missed by 0.4 eV per atom on average, and a compound carries its elements' errors in proportion.", "The states at the Fermi level are averaged over about 0.1 eV.", "A label such as Ti1 counts that element's sites, in the structure's order.", "The formation energy is relative to ω-Ti (lower in r²SCAN than its usual form), fcc Cu and α-Ga.", "Our list of phases has no other structure of this formula, so none was compared."], "values": {"formation_energy_eV_per_atom": -0.237, "energy_above_hull_meV_per_atom": 51, "cohesive_energy_eV_per_atom": 4.48, "band_gap_eV": 0.0, "states_at_fermi_level_per_eV_per_atom": 0.83, "unenhanced_sommerfeld_coefficient_mJ_per_K2_per_mol_of_atoms": 1.95, "density_g_per_cm3": 5.68, "volume_Å3_per_atom": 15.82, "magnetic_order": "none", "dimensions_of_bonding": 3, "is_polar": false, "nearest_neighbours_Å": {"Ti–Cu": 2.72, "Ti–Ga": 2.72}, "neighbours": {"Ti1": "2 Cu at 2.72 Å, 2 Ga at 2.72 Å and 9 Ti (4 at 2.81, 4 at 3.02 and 1 at 3.37 Å)", "Ti2": "2 Ga at 2.72 Å, 2 Cu at 2.72 Å and 9 Ti (4 at 2.81, 4 at 3.02 and 1 at 3.38 Å)", "Cu": "8 Ti at 2.72 Å and 4 Ga at 3.02 Å [distorted cuboctahedron]", "Ga": "8 Ti at 2.72 Å and 4 Cu at 3.02 Å [distorted cuboctahedron]"}, "lowest_mixture_of_other_formulas": [{"formula": "Ti2Cu", "space_group": "I4/mmm", "share_of_atoms": 0.5, "formation_energy_eV_per_atom": -0.117, "structure_is_from": "the Materials Project"}, {"formula": "Ti2Ga", "space_group": "P6_3/mmc", "share_of_atoms": 0.5, "formation_energy_eV_per_atom": -0.46, "structure_is_from": "the Materials Project"}], "energy_above_that_mixture_meV_per_atom": 51}, "structure": {"cell": {"a": 4.27, "b": 10.393, "c": 4.277}, "sites": [["Ti", "4i", 0, 0.3378, 0], ["Ti", "4j", 0, 0.1624, 0.5], ["Cu", "2a", 0, 0, 0], ["Ga", "2c", 0.5, 0, 0.5]], "relaxed_in": "r²SCAN", "before_relaxation": {"source": "a calculated one from the Alexandria database", "space_group": "Cmmm", "cell": {"a": 4.273, "b": 10.553, "c": 4.273}, "sites": [["Ti", "4i", 0, 0.3368, 0], ["Ti", "4j", 0, 0.163, 0.5], ["Cu", "2a", 0, 0, 0], ["Ga", "2c", 0.5, 0, 0.5]]}}, "notes_on_the_results": {"notes": ["No lower state came from starting with parallel or opposed spins."]}, "run_times": {"relaxation_and_ground_state": ["The learned potential PET-MAD, first guess at the structure, which DFT may not use (6 atoms): 13 s on 4 vCPUs (Intel Xeon).", "r²SCAN single point, 12 runs (6 atoms): from 5 s (480 k-points, light settings) to 29 s (480 k-points, spin-polarised, light settings) on 4 vCPUs, summing to 3.7 min.", "r²SCAN single point, 6 runs (12 atoms, spin-polarised, light settings): from 9 s (240 k-points) to 14 s (320 k-points) on 16 vCPUs (AMD EPYC), summing to 67 s.", "r²SCAN relaxation (6 atoms, 420 k-points, 6 steps): 21 s on 4 vCPUs (Intel Xeon).", "r²SCAN single point with band energies (6 atoms, 480 k-points, bands at 382 k-points): 8 s on 16 vCPUs (AMD EPYC).", "Together these used 37 vCPU-minutes."]}}